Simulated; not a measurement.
{"formula": "SrMnO3", "space_group": "P6_3/mmc", "property": "band gap", "method": {"name": "HSE06, without phonons or spin–orbit coupling", "program": "dft", "known_error": "In our tests on 44 magnetic insulators of 3d metals, HSE06 missed the measured gap, mostly an edge of absorption, by 0.7 eV on average, and was usually too wide."}, "notes": ["Excitations within a partly filled d shell can absorb light far below this gap.", "The remaining notes are on the crystal's structure and ground state.", "r²SCAN+U can choose the wrong magnetic order, or give one to a crystal that really has none."], "values": {"band_gap_eV": 3.51, "gap_type": "direct", "valence_top_at": "Γ", "conduction_bottom_at": "Γ", "least_direct_gap_eV": 3.51, "sizes_of_the_largest_moments_within_atomic_spheres_μB": {"Mn": 2.55}}, "measured": ["Measured on SrMnO3 (4H hexagonal perovskite, P63/mmc): band gap 2.5 eV (film, UV-Vis transmission).", "Measured on SrMnO3 (Pm-3m): ordered moment 2.6 μB (for Mn, 77 K, neutron diffraction)."], "structure": {"cell": {"a": 5.448, "c": 9.077}, "sites": [["Sr", "2a", 0, 0, 0], ["Sr", "2c", "1/3", "2/3", 0.25], ["Mn", "4f", "1/3", "2/3", 0.6131], ["O", "6g", 0.5, 0, 0], ["O", "6h", 0.8189, 0.6378, 0.25]], "relaxed_in": "r²SCAN+U (U = 1.7 eV on Mn)", "starting_structure": "a measured one from the Crystallography Open Database"}, "ground_state": {"method": "r²SCAN+U", "program": "dft", "energy_above_hull_meV_per_atom": 0, "band_gap_eV": 2.33, "magnetic_order": "antiferromagnetic"}, "run_times": {"this_property": ["HSE06 single point with band energies (20 atoms, 48 k-points, bands at 2 k-points, spin-polarised): 2.2 min on 16 vCPUs (Intel Xeon)."]}}